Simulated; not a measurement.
{"formula": "Fe2ScO2(BO3)", "space_group": "Pbam", "property": "magnetic ground state among collinear orders", "method": {"name": "r²SCAN+U (U = 2.5 eV on Fe)", "program": "dft", "known_error": "On oxides and halides with a U in our tests, it told rightly whether a magnet has a net moment or is an antiferromagnet in 158 of 184, missed measured ordered moments by 0.3 μB on average, and gave an order to 10 of 11 that really have none. Its competing phases and elements may have used any of our builds. Put on one zero, their energies agreed within 0.13 meV per atom in nine of ten, but about one magnetic run in fifty ended in another state."}, "notes": ["The moments are spins alone, and a site's is that within a sphere whose radius is about 0.4 of its atom's shortest bond.", "A label such as Fe1 counts that element's sites, in the structure's order.", "In our tests on oxides, the gap in r²SCAN with a U missed measured ones by 0.5 eV on average, and was about as often too wide as too narrow."], "caution": "Some of these results are doubtful; see the notes after them.", "values": {"magnetic_order": "ferrimagnetic", "kind_of_order_is_decided_in_this_method": false, "net_moment_μB_per_formula_unit": 4.0, "magnetisation_T": 0.49, "site_moments_μB": {"Fe1": -3.4, "Fe2": 3.5, "Fe3": 3.36, "O2": 0.11, "O3": 0.07, "O4": 0.04, "O5": -0.04}, "list_of_orders": [{"order": "the ground state's order (spins opposed in none of the Fe1–Fe1 pairs at 3.16 Å, none of the Fe2–Fe3 pairs at 3.20 Å, all of the Fe1–Fe3 pairs at 3.47 Å and none of the Fe3–Fe3 pairs at 4.84 Å)", "energy_meV_per_magnetic_atom": -13.3}, {"order": "spins opposed in none of the Fe1–Fe1 pairs at 3.16 Å, none of the Fe2–Fe3 pairs at 3.20 Å, all of the Fe1–Fe3 pairs at 3.47 Å and all of the Fe3–Fe3 pairs at 4.84 Å", "energy_meV_per_magnetic_atom": -13.2}, {"order": "spins opposed in none of the Fe1–Fe1 pairs at 3.16 Å, half of the Fe2–Fe3 pairs at 3.20 Å, all of the Fe1–Fe3 pairs at 3.47 Å and none of the Fe3–Fe3 pairs at 4.84 Å", "energy_meV_per_magnetic_atom": -12.2}, {"order": "spins opposed in all of the Fe1–Fe1 pairs at 3.16 Å, half of the Fe2–Fe3 pairs at 3.20 Å, all of the Fe1–Fe3 pairs at 3.47 Å and none of the Fe3–Fe3 pairs at 4.84 Å", "energy_meV_per_magnetic_atom": -8.9}, {"order": "parallel spins", "energy_meV_per_magnetic_atom": 0}]}, "structure": {"cell": {"a": 9.57, "b": 12.503, "c": 3.162}, "sites": [["Fe", "2a", 0, 0, 0], ["Fe", "2d", 0, 0.5, 0.5], ["Fe", "4g", 0.001, 0.2772, 0], ["Sc", "4h", 0.2423, 0.116, 0.5], ["B", "4h", 0.23, 0.8631, 0.5], ["O", "4g", 0.1047, 0.1415, 0], ["O", "4g", 0.114, 0.5828, 0], ["O", "4h", 0.1257, 0.3618, 0.5], ["O", "4h", 0.1577, 0.7676, 0.5], ["O", "4h", 0.1567, 0.9583, 0.5]], "relaxed_in": "r²SCAN+U (U = 2.5 eV on Fe)", "starting_structure": "a calculated one from the Materials Project"}, "ground_state": {"method": "r²SCAN+U", "program": "dft", "energy_above_hull_meV_per_atom": 0}, "notes_on_the_results": {"notes": ["By their coarse meshes of k-points, the list's energies can be several meV off.", "The lowest calculated mixture of competing phases rests on the fitted energy of Fe, with which that metal's compounds are usually off by 0.1 eV for each of its atoms, and seldom by over 0.3. Alloys and other metal-rich compounds of Fe are left out in r²SCAN+U, and one of them might lower the mixture.", "The magnetic order is undecided, since the lowest states are too close to rank with confidence. One of them has opposed spins and no net moment, and the values are for another. Spins are parallel out to 3.20 Å, and opposed in all of the Fe1–Fe3 pairs at 3.47 Å and in all at 4.69 Å.", "This is the lowest state found from 52 collinear starts. The list's distances and energies, per Fe, are from rougher runs with fewer k-points, on the structure relaxed from parallel spins. With the two compared states relaxed and with the full k-points, this state lies 13.7 meV per Fe below parallel spins. The list leaves out further states, from −11.4 up.", "The electrons with a U may settle in several states, and this is the lowest that a search found in this cell."]}}